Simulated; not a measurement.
{"material": "amorphous Zr₀.₈Si₀.₂O₁.₇₁N₀.₁₉ on 4H-SiC", "family": "amorphous insulators on GaN and silicon carbide", "design": {"channel": "4H-SiC", "host": "Zr", "guest": "Si", "share": 0.2, "nitrogen": 0.1}, "what": "one cell of amorphous Zr₀.₈Si₀.₂O₁.₇₁N₀.₁₉", "formula": "Zr28N6O61Si7", "method": "Quenched from the melt with the learned potential PET-MAD, which also gave the vibrations, and relaxed with its cell in r²SCAN (our DFT code). The gap with vibrations is from one snapshot, so its difference from the gap at rest is noisy. A gap is at Γ. It passes over one filled level for every 20 anions, and up to as many empty ones that are spread over fewer than ten atoms. The optical permittivity is from r²SCAN in VASP.", "check_against_measurements": {"summary": "Barriers for holes were compared with 18 photoemission values from three groups, mostly of simple oxides on GaN. A change of insulator within one group's values was 0.63 eV off, against 1.03 eV for predicting no change, but among the metal oxides alone it was hardly better than predicting no change. Barriers for electrons failed the same check (1.6 eV off, no better than no change), and oxynitrides, the interface's own dipole and the other properties are unchecked.", "properties": {"barrier for holes": {"bar": "missed, with an error in a change of 0.63 eV, where 0.5 was allowed and predicting no change gives 1.03", "least_change_taken_as_resolved": "0.65 eV"}}, "failed": {"barrier for electrons": "an error in a change of 1.63 eV, against a bar of 0.50 and 1.60 for predicting no change"}}, "known_limit": "Against 12 measured cases on GaN and SiC, ten of this method's conduction edges were within about 0.8 eV, as often high as low. MgO's was about 3 eV too low, and that of an oxide of Al and Ti 1.5 eV too high. So a change in the barrier for electrons between insulators was no better than predicting none.", "caveats": ["By our own rule, a cell is partly crystallised if its cations' strongest Bragg peak is over half a perfect crystal's. Glassy ones have 0.15 to 0.4 of it, and some lie between.", "The hybrid's gaps of these glasses can miss those of real films by about 2 eV either way. Silica's is 9.9 eV against a measured 8.9 (Afanas'ev and Stesmans, 2000), and MgO's barriers on GaN are 2.3 eV for holes and 0.1 for electrons, against a measured 1.2 and 2.8 (Supardan and colleagues, 2019)."], "quench_ps": 13.8, "partly_crystallised": true, "density_g_cm3": 4.707, "optical_permittivity_zz": 4.336, "gap_ev": {"r2scan": 3.874, "hse06": 4.841, "dielectric_dependent_pbe0": 5.432, "dielectric_dependent_pbe0_with_vibrations": 5.206}, "cations": {"Si": {"anions_around": 4.0, "median_bond_angstrom": 1.657}, "Zr": {"anions_around": 6.321, "median_bond_angstrom": 2.147}}, "largest_force_left_ev_angstrom": 0.025, "structure_from_learned_potential": {"lattice_angstrom": [[11.194, 0.0, 0.0], [0.0, 11.194, 0.0], [0.0, 0.0, 11.194]], "sites_fractional": [["O", 0.6658, 0.8745, 0.9148], ["Zr", 0.0488, 0.3865, 0.4054], ["Zr", 0.3118, 0.0666, 0.1279], ["O", 0.0565, 0.0534, 0.5601], ["Si", 0.2451, 0.7697, 0.0401], ["O", 0.3555, 0.4823, 0.2704], ["O", 0.1035, 0.9636, 0.7814], ["Si", 0.5826, 0.76, 0.2078], ["O", 0.1261, 0.4513, 0.5625], ["O", 0.711, 0.6612, 0.7111], ["Zr", 0.9853, 0.7287, 0.0405], ["O", 0.4809, 0.6206, 0.743], ["O", 0.67, 0.1157, 0.9038], ["O", 0.8694, 0.9603, 0.8509], ["Zr", 0.4072, 0.7723, 0.6505], ["Zr", 0.442, 0.3774, 0.1248], ["O", 0.6453, 0.1189, 0.1202], ["N", 0.1561, 0.6725, 0.1132], ["Zr", 0.3636, 0.1902, 0.3785], ["O", 0.5173, 0.7214, 0.5125], ["O", 0.9084, 0.3687, 0.7386], ["Zr", 0.5851, 0.99, 0.7583], ["O", 0.5135, 0.2809, 0.989], ["O", 0.7989, 0.9831, 0.2081], ["N", 0.5861, 0.4979, 0.4081], ["O", 0.3264, 0.8777, 0.0972], ["O", 0.9884, 0.1515, 0.8026], ["O", 0.309, 0.4648, 0.0377], ["O", 0.9804, 0.7205, 0.8413], ["O", 0.6056, 0.4506, 0.1648], ["Zr", 0.7671, 0.9925, 0.0318], ["Zr", 0.2031, 0.0503, 0.6523], ["Zr", 0.4406, 0.602, 0.3907], ["N", 0.0829, 0.6947, 0.5661], ["O", 0.3094, 0.6178, 0.5224], ["O", 0.8149, 0.6699, 0.9716], ["O", 0.2471, 0.0509, 0.3053], ["Zr", 0.0802, 0.1023, 0.3734], ["O", 0.005, 0.8804, 0.4052], ["Zr", 0.85, 0.8413, 0.3068], ["O", 0.4896, 0.14, 0.7466], ["O", 0.68, 0.2968, 0.471], ["O", 0.2155, 0.2204, 0.7431], ["O", 0.1411, 0.5543, 0.3675], ["O", 0.3264, 0.1289, 0.5517], ["Zr", 0.0386, 0.0191, 0.9423], ["Si", 0.5633, 0.1495, 0.0038], ["O", 0.9962, 0.1644, 0.2397], ["O", 0.7828, 0.3526, 0.9891], ["Zr", 0.901, 0.0307, 0.6803], ["Zr", 0.7359, 0.4283, 0.3108], ["O", 0.8407, 0.4738, 0.1688], ["Zr", 0.9214, 0.3009, 0.1246], ["Zr", 0.1184, 0.7805, 0.7393], ["N", 0.7409, 0.9736, 0.4311], ["Zr", 0.8292, 0.2367, 0.8599], ["O", 0.173, 0.094, 0.0301], ["O", 0.5941, 0.6835, 0.0814], ["Zr", 0.8101, 0.7773, 0.811], ["Zr", 0.7154, 0.5254, 0.0333], ["O", 0.6245, 0.4417, 0.6463], ["N", 0.78, 0.1679, 0.684], ["O", 0.2681, 0.6889, 0.7573], ["O", 0.9605, 0.238, 0.4855], ["Zr", 0.6705, 0.8357, 0.5172], ["Zr", 0.3266, 0.5452, 0.8592], ["O", 0.4602, 0.0442, 0.998], ["O", 0.3597, 0.7012, 0.9749], ["Si", 0.6123, 0.5572, 0.742], ["O", 0.8874, 0.1335, 0.0133], ["Zr", 0.3868, 0.2611, 0.6839], ["Si", 0.5777, 0.3942, 0.5132], ["O", 0.1604, 0.492, 0.8334], ["Si", 0.9753, 0.7861, 0.5172], ["Zr", 0.1971, 0.5144, 0.1871], ["Zr", 0.689, 0.1022, 0.3113], ["O", 0.8415, 0.7425, 0.4763], ["O", 0.6822, 0.7524, 0.3116], ["O", 0.6331, 0.5089, 0.8756], ["O", 0.4551, 0.7233, 0.2652], ["Zr", 0.0812, 0.3421, 0.8014], ["O", 0.2598, 0.8811, 0.6303], ["O", 0.7805, 0.2615, 0.2589], ["Zr", 0.8322, 0.31, 0.5799], ["O", 0.9103, 0.7177, 0.1984], ["N", 0.3748, 0.2263, 0.195], ["O", 0.4468, 0.329, 0.5183], ["O", 0.0631, 0.3957, 0.2133], ["Si", 0.167, 0.5842, 0.5116], ["O", 0.9426, 0.9029, 0.0496], ["O", 0.8745, 0.4451, 0.4333], ["O", 0.4575, 0.8687, 0.814], ["O", 0.521, 0.1135, 0.361], ["O", 0.5779, 0.8928, 0.1475], ["O", 0.3938, 0.4032, 0.7833], ["O", 0.1461, 0.8332, 0.9527], ["Zr", 0.493, 0.8351, 0.9921], ["O", 0.7359, 0.9058, 0.6814], ["O", 0.5232, 0.9206, 0.6051], ["O", 0.0148, 0.3228, 0.9625], ["O", 0.9494, 0.8488, 0.6481], ["O", 0.178, 0.2541, 0.3969]]}, "structure_after_r2scan": {"lattice_angstrom": [[11.169, -0.142, 0.266], [-0.142, 10.493, -0.038], [0.266, -0.038, 11.481]], "sites_fractional": [["O", 0.6595, 0.8861, 0.9055], ["Zr", 0.0048, 0.3015, 0.3625], ["Zr", 0.3156, 0.0822, 0.1304], ["O", 0.0625, 0.0271, 0.5371], ["Si", 0.2295, 0.7727, 0.0587], ["O", 0.3591, 0.5182, 0.2716], ["O", 0.116, 0.9575, 0.803], ["Si", 0.5929, 0.7385, 0.1873], ["O", 0.1454, 0.4185, 0.6027], ["O", 0.7185, 0.6848, 0.701], ["Zr", 0.9686, 0.7006, 0.0436], ["O", 0.4951, 0.6548, 0.7722], ["O", 0.6743, 0.1309, 0.9229], ["O", 0.8821, 0.0152, 0.8271], ["Zr", 0.4032, 0.7968, 0.6795], ["Zr", 0.4589, 0.4071, 0.1523], ["O", 0.6479, 0.1502, 0.1393], ["N", 0.1492, 0.6501, 0.1203], ["Zr", 0.3702, 0.1761, 0.3884], ["O", 0.5123, 0.7206, 0.5422], ["O", 0.9022, 0.3831, 0.7371], ["Zr", 0.6006, 0.0312, 0.7651], ["O", 0.5324, 0.3215, 0.0036], ["O", 0.7709, 0.9813, 0.2272], ["N", 0.5973, 0.5124, 0.3913], ["O", 0.3276, 0.8799, 0.1058], ["O", 0.0086, 0.1687, 0.7033], ["O", 0.319, 0.4574, 0.0527], ["O", 0.9878, 0.7258, 0.8443], ["O", 0.6438, 0.4445, 0.1688], ["Zr", 0.7452, 0.9921, 0.0527], ["Zr", 0.1726, 0.0672, 0.6647], ["Zr", 0.4423, 0.6176, 0.4039], ["N", 0.0611, 0.6527, 0.5659], ["O", 0.2889, 0.6004, 0.502], ["O", 0.7992, 0.6684, 0.9595], ["O", 0.2832, 0.0234, 0.3026], ["Zr", 0.1073, 0.0254, 0.3686], ["O", 0.0088, 0.8422, 0.4056], ["Zr", 0.8437, 0.8434, 0.3178], ["O", 0.5003, 0.1793, 0.7503], ["O", 0.6746, 0.2884, 0.4685], ["O", 0.227, 0.2243, 0.7599], ["O", 0.1212, 0.481, 0.3795], ["O", 0.3182, 0.1327, 0.5608], ["Zr", 0.0359, 0.0187, 0.9564], ["Si", 0.5743, 0.1801, 0.0246], ["O", 0.9823, 0.1071, 0.2945], ["O", 0.8021, 0.3502, 0.9702], ["Zr", 0.8812, 0.0495, 0.6133], ["Zr", 0.7654, 0.4893, 0.2936], ["O", 0.876, 0.5169, 0.1271], ["Zr", 0.9241, 0.3086, 0.0897], ["Zr", 0.1136, 0.7659, 0.7183], ["N", 0.7618, 0.9748, 0.457], ["Zr", 0.846, 0.212, 0.842], ["O", 0.1632, 0.0962, 0.0598], ["O", 0.5562, 0.6503, 0.0731], ["Zr", 0.8249, 0.8114, 0.8229], ["Zr", 0.709, 0.5104, 0.0049], ["O", 0.6242, 0.4615, 0.6246], ["N", 0.7531, 0.1796, 0.6883], ["O", 0.2602, 0.68, 0.7586], ["O", 0.9037, 0.2125, 0.4987], ["Zr", 0.6733, 0.8261, 0.5576], ["Zr", 0.3049, 0.5382, 0.8827], ["O", 0.4671, 0.0679, 0.0154], ["O", 0.335, 0.7136, 0.9679], ["Si", 0.615, 0.575, 0.7359], ["O", 0.8868, 0.1206, 0.0475], ["Zr", 0.3854, 0.2762, 0.6757], ["Si", 0.5812, 0.4023, 0.4941], ["O", 0.1373, 0.4845, 0.8735], ["Si", 0.9615, 0.7528, 0.5183], ["Zr", 0.1966, 0.4939, 0.1986], ["Zr", 0.7079, 0.1238, 0.3408], ["O", 0.8254, 0.7179, 0.4699], ["O", 0.7188, 0.7022, 0.2469], ["O", 0.6464, 0.4942, 0.8466], ["O", 0.4894, 0.7491, 0.2885], ["Zr", 0.0837, 0.3503, 0.7618], ["O", 0.2511, 0.883, 0.632], ["O", 0.8305, 0.2949, 0.2552], ["Zr", 0.8103, 0.3411, 0.5925], ["O", 0.9492, 0.7876, 0.1905], ["N", 0.3796, 0.2469, 0.2166], ["O", 0.4442, 0.3433, 0.5048], ["O", 0.0684, 0.3526, 0.1863], ["Si", 0.1539, 0.5373, 0.5107], ["O", 0.8911, 0.882, 0.9979], ["O", 0.8743, 0.4451, 0.4293], ["O", 0.443, 0.9083, 0.826], ["O", 0.535, 0.1078, 0.3688], ["O", 0.5966, 0.8768, 0.1223], ["O", 0.3849, 0.4326, 0.7672], ["O", 0.1183, 0.8462, 0.0055], ["Zr", 0.483, 0.8384, 0.981], ["O", 0.7421, 0.9242, 0.6907], ["O", 0.5346, 0.9379, 0.6231], ["O", 0.0149, 0.2499, 0.9189], ["O", 0.9414, 0.8415, 0.6388], ["O", 0.1624, 0.2153, 0.3965]]}, "run_times": ["r²SCAN and HSE06 on the channel's crystal in our DFT code (8 atoms): 8 s on 16 vCPUs (Intel Xeon).", "melt, quench and vibrations of the glass with PET-MAD, 6 runs (102 atoms): 1,343 to 1,429 s each on 4 vCPUs (AMD EPYC).", "r²SCAN relaxation of the glass in our DFT code, 6 runs (102 atoms): 193 to 798 s each on 16 vCPUs (AMD EPYC, Intel Xeon).", "levels of the glass in our DFT code, once with HSE06 and twice with dielectric-dependent PBE0, 6 runs (102 atoms): 221 to 523 s each on 16 vCPUs (AMD EPYC, Intel Xeon).", "melt and quench of the insulator on the channel with PET-MAD, 10 runs (281 atoms): 931 to 1,054 s each on 16 vCPUs (AMD EPYC, Intel Xeon).", "r²SCAN relaxation of the stack in our DFT code, 10 runs (377 atoms): 190 to 599 s each on 16 vCPUs (Intel Xeon)."]}